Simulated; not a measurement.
{"formula": "Sc4C3", "space_group": "I-43d", "property": "point defect", "of": {"defect": "Al on Sc's site"}, "method": {"name": "r²SCAN supercell at one k-point, searched from several starting structures in PBEsol, corrected for its size, and set against HSE06's band edges", "program": "VASP 6.6.1, with our DFT code for the band edges and the permittivity, and pydefect 0.10.1 for the correction", "known_error": "This sort of defect wasn't checked systematically, but donors' levels deeper than 0.1 eV were 0.4 eV from measured ones on average, and anion vacancies' 0.6 eV; formation energies were 0.5 eV off for Schottky and Frenkel pairs, nearly all in halides, and a like calculation of neutral oxygen vacancies was 0.8 eV off."}, "notes": ["The remaining notes are on the crystal's structure and ground state.", "In an intermetallic compound, boride, carbide or silicide of a transition metal, the gap in r²SCAN can be too wide as well as too narrow."], "caution": "Some of these results are doubtful; see the notes after them.", "structure": {"cell": {"a": 7.203}, "sites": [["Sc", "16c", 0.0491, 0.0491, 0.0491], ["C", "12a", 0.375, 0, 0.25]], "relaxed_in": "r²SCAN", "starting_structure": "a calculated one from the Materials Project"}, "values": {"host_band_gap_eV": 1.01, "stable_charges": [0], "transition_levels": [], "formation_energy_with_fermi_level_at_valence_band_top_eV": {"0": 1.02, "-2": 3.13}, "formation_energy_with_fermi_level_in_mid_gap_eV": 1.02, "growth_for_these_energies": {"favours_the_defect": "most", "chemical_potentials_from_elements_at_0_K_eV": {"Al": -0.7, "Sc": -0.85}, "in_equilibrium_with": ["solid Sc₂Al₂C₃ from our own calculations"]}}, "ground_state": {"method": "r²SCAN", "program": "our DFT code", "energy_above_hull_meV_per_atom": 0, "magnetic_order": "none"}, "notes_on_the_results": {"notes": ["Charges from +2 to −2 were calculated, in a supercell of 56 atoms whose images lie 10.2 Å apart. There, at one mean-value k-point, away from Γ, VASP relaxed 15 defect structures with PBEsol, and then, with r²SCAN, the best at each charge that the defect held. A relaxation stops, often at its first step in the second functional, once it is predicted to gain under 4 meV more in the first or 8 meV in the second, and that gain is counted. One that runs out of steps may have up to 50 meV left. The size correction (after Kumagai and Oba) uses a static permittivity of 52.", "Aligned by the mean electrostatic potential, HSE06's valence-band top lies 0.16 eV below r²SCAN's, and its conduction-band bottom 0.27 eV above r²SCAN's, whose gap is 0.58 eV with the supercell's settings. Unless it is said below, a deep level stays put while those edges move, so its depth changes by that edge's shift.", "The defect is neutral at every Fermi level, with no level in the gap. No negative state was found to be stable in the gap (though the crossing (0/−2) lies only 0.04 eV inside the conduction band).", "At a charge of 0, it has 3 C at 2.04 Å, where Sc had 3 C at 2.25 Å, and lies 0.3 Å off the site.", "With the Fermi level at the valence-band top, the formation energy is 3.31 eV at a charge of +2 and 3.59 eV at +1. By these runs those charges are never stable, and in a larger cell the defect may not keep them.", "At a charge of −2, where it isn't stable, the last carriers may be the band's own, which only so small a cell holds near the defect. An electron that might trap itself beside it wasn't sought. Only the nearest neighbours are listed, so longer bonds may be left out."]}, "run_times": {"this_property": ["Our DFT code, r²SCAN single point (14 atoms, 4×4×4 k-mesh): 8 s on 4 vCPUs (AMD EPYC).", "Our DFT code, HSE06 single point with band energies (14 atoms, 5×5×5 k-mesh, bands at 2 k-points): 63 s on 16 vCPUs (AMD EPYC).", "Our DFT code, r²SCAN single point with band energies (14 atoms, 5×5×5 k-mesh, bands at 4 k-points): 8 s on 4 vCPUs (AMD EPYC).", "Our DFT code, r²SCAN DFPT Γ-point phonons, permittivity and Born charges with their ground state (14 atoms, 6×6×6 k-mesh, 10×10×10 k-mesh for the density and further k-points of its own for the field's response): 57 s on 16 vCPUs (AMD EPYC).", "pydefect, finite-size charge corrections, 16 runs: 2 to 3 s each on 4 vCPUs (AMD EPYC), summing to 38 s.", "Its runs, timed or not, include those on the perfect crystal, and any on an element, but not those behind its hull of competing phases."]}}